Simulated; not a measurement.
{"formula": "OsP4", "space_group": "P-1", "property": "effective masses", "method": {"name": "r²SCAN without spin–orbit coupling or phonons, as the bare bands' conductivity masses, averaged over each edge's carriers at 300 K", "program": "The DFT code and BoltzTraP2 26.3.1", "known_error": "We have no test on the edges of a gap that may lie between d levels, whose masses depend strongly on the functional."}, "notes": ["A carrier's mass is the harmonic mean over directions.", "The distance to the next band is the least at one k-point, among the states within 0.1 eV of the edge.", "Coordinates of k are in the reciprocal axes of the conventional cell.", "The remaining notes are on the crystal's structure and ground state.", "The gap in r²SCAN is typically 20 to 30% too narrow, by our tests."], "caution": "Some of these results are doubtful; see the notes after them.", "values": {"electron_mass_mₑ": 0.63, "electron_masses_by_direction_mₑ": {"at 18° from c": 0.49, "at 18° from a": 0.69, "at 2° from the normal to the ac plane": 0.79}, "electron_density_of_states_mass_mₑ": 1.7, "effective_density_of_conduction_states_at_300_K_per_cm3": 5.4e+19, "conduction_bottom_at": "Γ", "distance_to_the_next_conduction_band_eV": 0.16, "hole_mass_mₑ": 0.66, "hole_masses_by_direction_mₑ": {"at 10° from [1−11]": 0.37, "at 24° from [110]": 0.97, "at 13° from [011]": 1.2}, "hole_density_of_states_mass_mₑ": 1.4, "effective_density_of_valence_states_at_300_K_per_cm3": 4.3e+19, "valence_top_at": "near k = (−0.22, 0.37, 0.19)", "distance_to_the_next_valence_band_eV": 0.23}, "structure": {"cell": {"a": 4.735, "b": 7.177, "c": 7.567, "alpha": 111.22, "beta": 90.36, "gamma": 100.45}, "sites": [["Os", "1a", 0, 0, 0], ["Os", "2i", 0.0594, 0.6281, 0.3284], ["P", "2i", 0.1788, 0.1615, 0.7849], ["P", "2i", 0.2057, 0.7037, 0.8767], ["P", "2i", 0.2724, 0.4271, 0.4509], ["P", "2i", 0.3412, 0.9138, 0.5611], ["P", "2i", 0.3915, 0.1701, 0.2311], ["P", "2i", 0.4008, 0.6334, 0.1007]], "relaxed_in": "r²SCAN", "starting_structure": "a calculated one from the Materials Project"}, "ground_state": {"method": "r²SCAN", "program": "dft", "energy_above_hull_meV_per_atom": 0, "magnetic_order": "none"}, "notes_on_the_results": {"notes": ["HSE06 puts the conduction bottom near k = (0.44, 0.36, −0.08), so the electrons' masses may differ from these."]}, "run_times": {"this_property": ["r²SCAN single point with band energies, 5 runs (15 atoms, 45 k-points): from 10 s (bands at 121 k-points) to 15 s (bands at 320 k-points) on 16 vCPUs (AMD EPYC), summing to 64 s.", "r²SCAN single point with band energies (15 atoms, 45 k-points, bands at 1 k-point): 9 s on 4 vCPUs (AMD EPYC).", "BoltzTraP2, band interpolation and Boltzmann transport (15 atoms, 5 bands, 637 irreducible k-points): 9 s on 4 vCPUs (AMD EPYC).", "Together these used 18 vCPU-minutes."]}}